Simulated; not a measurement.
{"formula": "SrInSn2", "space_group": "P4/mmm", "property": "electric field gradients and quadrupole couplings", "method": {"name": "r²SCAN", "program": "dft", "known_error": "In our tests on 74 crystals, 83 quadrupole couplings of various elements lay typically 10% from the measured ones, and within 25% four times in five, though small ones can be far off."}, "notes": ["The gradients are for atoms at rest. Vzz is the tensor's principal value of largest size. A coupling is the size of eQVzz/h, for the isotope's tabulated quadrupole moment Q (Stone, IAEA, INDC(NDS)-0833, 2021).", "Spin–orbit coupling is left out, which can move the gradients at and beside In and Sn. In our tests it moved some heavy elements' by next to nothing, and Bi's in Bi₂Se₃ by over half.", "The remaining notes are on the crystal's structure and ground state.", "r²SCAN puts grey tin, the reference for Sn, about 0.1 eV per atom too far below white tin, the metal (against the real difference in Mehl et al., arXiv:2010.07168). So a metal's formation energy can be about 0.1 eV too high for each Sn atom, as our fit to measured intermetallics also finds, with a wide scatter. That changes its energy above the hull only where elemental Sn is a competing phase."], "caution": "Some of these results are doubtful; see the notes after them.", "values": {"sites": {"Sr": {"Vzz_1e21_V_per_m2": -3.09, "asymmetry": 0.0, "isotope": "87Sr", "quadrupole_coupling_size_MHz": 22.8, "highest_NQR_line_MHz": 3.8}, "In": {"Vzz_1e21_V_per_m2": -3.26, "asymmetry": 0.0, "Vzz_axis": "along c (towards a neighbouring Sr)", "isotope": "115In", "quadrupole_coupling_size_MHz": 60.8, "highest_NQR_line_MHz": 10.1}, "Sn": {"Vzz_1e21_V_per_m2": -5.57, "asymmetry": 0.0}}}, "structure": {"cell": {"a": 4.082, "c": 7.095}, "sites": [["Sr", "1a", 0, 0, 0], ["In", "1b", 0, 0, 0.5], ["Sn", "2h", 0.5, 0.5, 0.2952]], "relaxed_in": "r²SCAN", "starting_structure": "a calculated one from the Alexandria database"}, "ground_state": {"method": "r²SCAN", "program": "dft", "energy_above_hull_meV_per_atom": 135, "magnetic_order": "none"}, "notes_on_the_results": {"notes": ["By Löwdin's projections, In's p orbital along the axis of Vzz holds 0.67 electrons, and the two across it 0.55 each on average. These counts move charge from anions to cations, so they compare only between sites with like neighbours, and to about 0.03 electron. In our tests an imbalance of under 0.2 electron followed the gradient poorly.", "At Sr and Sn, a coarser mesh of k-points may change the gradient by up to a quarter, or by 0.04 × 10²¹ V/m² where it is small.", "The remaining notes are on the crystal's structure and ground state.", "Another structure of this formula, one from Alexandria in space group P4/mmm too but with its atoms arranged differently, lies 43 meV per atom below the crystal."]}, "run_times": {"this_property": ["r²SCAN single point with electric field gradients (4 atoms, 8,624 k-points): 20 s on 16 vCPUs (Intel Xeon).", "r²SCAN single point with electric field gradients (4 atoms, 3,136 k-points): 33 s on 4 vCPUs (Intel Xeon).", "r²SCAN single point (4 atoms, 1,728 k-points): 29 s on 4 vCPUs (Intel Xeon).", "Together these used 9.5 vCPU-minutes."]}}